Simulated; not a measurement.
{"formula": "Ba6Al4(B6O13)(B6O14)(BO3)2", "space_group": "P-1", "property": "relaxed structure and ground state", "method": {"name": "LAK", "program": "VASP 6.6.1", "in_general": "The crystal is relaxed with density functional theory in VASP, a plane-wave PAW code, using LAK, a meta-GGA functional, with spin. DFT starts from a learned potential's guess (PET-MAD or PET-OMat) where that lies near the starting structure, and from the starting structure too where the guess goes far. A few collinear magnetic orders are tried wherever a moment survives, and the relaxation keeps the starting symmetry unless such an order lowers it. All this is at 0 K, for perfectly ordered crystals, without zero-point energy, spin–orbit coupling, a Hubbard U or long-range dispersion forces. VASP gives the energies, forces and stresses, and our own optimiser moves the atoms and the cell, with the stress corrected for the finite cutoff."}, "values": {"volume_Å3_per_atom": 12.72, "density_g_per_cm3": 3.69, "formation_energy_eV_per_atom": -2.945, "band_gap_eV": 4.87, "least_direct_gap_eV": 4.87, "magnetic_order": "none"}, "structure": {"cell": {"a": 7.052, "b": 13.981, "c": 14.831, "alpha": 86.7, "beta": 88.91, "gamma": 83.5}, "sites": [["Ba", "2i", 0.0397, 0.1461, 0.2424], ["Ba", "2i", 0.0506, 0.6398, 0.242], ["Ba", "2i", 0.2131, 0.9049, 0.4544], ["Ba", "2i", 0.219, 0.4088, 0.4537], ["Ba", "2i", 0.4281, 0.8863, 0.1744], ["Ba", "2i", 0.4392, 0.3899, 0.1714], ["Al", "2i", 0.0507, 0.5922, 0.966], ["Al", "2i", 0.0613, 0.1792, 0.9578], ["Al", "2i", 0.2812, 0.6434, 0.627], ["Al", "2i", 0.2866, 0.1417, 0.6281], ["B", "2i", 0.0003, 0.6093, 0.7702], ["B", "2i", 0.0109, 0.1154, 0.7743], ["B", "2i", 0.1583, 0.6712, 0.4454], ["B", "2i", 0.1603, 0.1689, 0.4474], ["B", "2i", 0.2315, 0.3664, 0.934], ["B", "2i", 0.2563, 0.8605, 0.9254], ["B", "2i", 0.4135, 0.4469, 0.6492], ["B", "2i", 0.4175, 0.1178, 0.0353], ["B", "2i", 0.4241, 0.626, 0.0355], ["B", "2i", 0.4261, 0.9455, 0.6496], ["B", "2i", 0.4309, 0.7229, 0.3391], ["B", "2i", 0.4287, 0.2259, 0.3396], ["B", "2i", 0.474, 0.3732, 0.8036], ["B", "2i", 0.497, 0.1273, 0.1991], ["O", "2i", 0.0433, 0.3668, 0.141], ["O", "2i", 0.0459, 0.8446, 0.1427], ["O", "2i", 0.0728, 0.8552, 0.9478], ["O", "2i", 0.0713, 0.5944, 0.4256], ["O", "2i", 0.0795, 0.0919, 0.4224], ["O", "2i", 0.0808, 0.3031, 0.965], ["O", "2i", 0.0912, 0.9489, 0.2608], ["O", "2i", 0.1059, 0.449, 0.2716], ["O", "2i", 0.1193, 0.4603, 0.9519], ["O", "2i", 0.1453, 0.6557, 0.7269], ["O", "2i", 0.1646, 0.1533, 0.7316], ["O", "2i", 0.1613, 0.195, 0.5359], ["O", "2i", 0.1736, 0.7017, 0.5318], ["O", "2i", 0.2297, 0.7282, 0.3742], ["O", "2i", 0.2346, 0.2306, 0.3814], ["O", "2i", 0.2864, 0.6258, 0.9733], ["O", "2i", 0.2933, 0.1172, 0.9673], ["O", "2i", 0.2918, 0.3507, 0.8419], ["O", "2i", 0.3126, 0.8553, 0.8369], ["O", "2i", 0.3457, 0.5237, 0.5942], ["O", "2i", 0.3535, 0.022, 0.596], ["O", "2i", 0.372, 0.1032, 0.1247], ["O", "2i", 0.3954, 0.5987, 0.1253], ["O", "2i", 0.393, 0.8717, 0.9898], ["O", "2i", 0.4002, 0.3493, 0.994], ["O", "2i", 0.4033, 0.2092, 0.242], ["O", "2i", 0.4212, 0.7064, 0.2416], ["O", "2i", 0.444, 0.8554, 0.6165], ["O", "2i", 0.4489, 0.3582, 0.6132], ["O", "2i", 0.4452, 0.4591, 0.7388], ["O", "2i", 0.4803, 0.9583, 0.737], ["O", "2i", 0.4977, 0.8148, 0.3527], ["O", "2i", 0.4984, 0.6834, 0.6515]], "relaxed_in": "LAK", "starting_structure": "a measured one from the Crystallography Open Database", "before_relaxation": {"space_group": "P-1", "cell": {"a": 7.007, "b": 13.88, "c": 14.702, "alpha": 86.48, "beta": 88.99, "gamma": 83.46}, "sites": [["Ba", "2i", 0.0414, 0.1458, 0.2423], ["Ba", "2i", 0.0496, 0.6409, 0.242], ["Ba", "2i", 0.2122, 0.9055, 0.4539], ["Ba", "2i", 0.2159, 0.408, 0.4531], ["Ba", "2i", 0.428, 0.8879, 0.175], ["Ba", "2i", 0.4365, 0.3904, 0.172], ["Al", "2i", 0.0504, 0.5927, 0.965], ["Al", "2i", 0.0606, 0.1786, 0.9574], ["Al", "2i", 0.2824, 0.6418, 0.6267], ["Al", "2i", 0.2862, 0.1408, 0.6279], ["B", "2i", 0.0008, 0.6096, 0.7693], ["B", "2i", 0.009, 0.1146, 0.7731], ["B", "2i", 0.1579, 0.671, 0.4459], ["B", "2i", 0.1603, 0.1692, 0.4467], ["B", "2i", 0.2328, 0.3674, 0.932], ["B", "2i", 0.2532, 0.8631, 0.9257], ["B", "2i", 0.4165, 0.4451, 0.6478], ["B", "2i", 0.4184, 0.1189, 0.0344], ["B", "2i", 0.4239, 0.6253, 0.0346], ["B", "2i", 0.4251, 0.9444, 0.6487], ["B", "2i", 0.4297, 0.7249, 0.3384], ["B", "2i", 0.431, 0.2268, 0.3397], ["B", "2i", 0.4791, 0.3731, 0.8033], ["B", "2i", 0.4978, 0.1275, 0.1992], ["O", "2i", 0.0455, 0.3628, 0.1416], ["O", "2i", 0.0495, 0.8474, 0.1429], ["O", "2i", 0.0704, 0.8541, 0.9475], ["O", "2i", 0.0718, 0.5944, 0.4251], ["O", "2i", 0.0781, 0.0927, 0.4229], ["O", "2i", 0.0804, 0.3062, 0.963], ["O", "2i", 0.0959, 0.9496, 0.2626], ["O", "2i", 0.1057, 0.45, 0.2699], ["O", "2i", 0.1167, 0.4602, 0.9514], ["O", "2i", 0.1481, 0.6542, 0.7271], ["O", "2i", 0.1618, 0.1524, 0.731], ["O", "2i", 0.1637, 0.197, 0.5353], ["O", "2i", 0.1713, 0.7014, 0.5326], ["O", "2i", 0.2299, 0.7291, 0.3744], ["O", "2i", 0.2335, 0.2306, 0.3796], ["O", "2i", 0.2888, 0.6241, 0.9712], ["O", "2i", 0.2939, 0.117, 0.9666], ["O", "2i", 0.2939, 0.3541, 0.84], ["O", "2i", 0.3095, 0.8564, 0.8363], ["O", "2i", 0.3438, 0.5227, 0.5926], ["O", "2i", 0.3489, 0.0215, 0.5949], ["O", "2i", 0.373, 0.1035, 0.1245], ["O", "2i", 0.3898, 0.5997, 0.1251], ["O", "2i", 0.3916, 0.869, 0.9908], ["O", "2i", 0.3989, 0.3515, 0.9935], ["O", "2i", 0.407, 0.2103, 0.2415], ["O", "2i", 0.4196, 0.7079, 0.2417], ["O", "2i", 0.4431, 0.8547, 0.616], ["O", "2i", 0.448, 0.356, 0.6131], ["O", "2i", 0.4587, 0.4586, 0.7366], ["O", "2i", 0.4843, 0.9577, 0.7363], ["O", "2i", 0.4966, 0.8169, 0.3523], ["O", "2i", 0.4998, 0.6813, 0.6508]]}}, "measured": ["The calculation began from the structure of COD 1560698 (Chen et al., Journal of Solid State Chemistry, 2016, doi:10.1016/j.jssc.2016.10.014)."], "notes_on_the_results": {"notes": ["Relaxed Ba₆Al₄(B₆O₁₃)(B₆O₁₄)(BO₃)₂: space group P-1, 114 atoms in the primitive cell, 12.72 Å³ per atom, 3.69 g/cm³", "Neighbours: Ba1 has 9 O (8 at 2.74 to 2.98 and 1 at 3.36 Å) [1 more O at 3.54 Å]. Ba2 has 9 O at 2.66 to 3.25 Å [1 more O at 3.56 Å]. Ba3 and Ba4 have 10 O at 2.70 to 3.39 Å [more O from 3.96 Å]. Ba5 has 9 O at 2.66 to 3.19 Å [1 more O at 3.68 Å]. Ba6 has 9 O (8 at 2.72 to 2.94 and 1 at 3.30 Å) [1 more O at 3.67 Å]. Al1 has 5 O at 1.77 to 1.97 Å. Al2, Al3 and Al4 have 4 O at 1.73 to 1.78 Å [AlO₄ tetrahedron, angles 103 to 116°]. B1, B2, B3, B4, B6, B7, B8, B9 and B10 have 3 O at 1.34 to 1.41 Å. B5, B11, B12, B13 and B14 have 4 O at 1.43 to 1.51 Å. O1, O20 and O21 have 1 B at 1.35 to 1.40 Å, 1 Al at 1.77 to 1.78 Å (B–O–Al 126 to 134°) and 2 Ba (1 at 2.89 to 2.99 and 1 at 3.36 to 3.39 Å). O2, O10, O11, O12 and O13 have 1 B at 1.38 to 1.41 Å, 1 Al at 1.73 to 1.76 Å (B–O–Al 131 to 138°) and 2 Ba at 2.87 to 3.32 Å. O3, O16 and O17 have 1 B at 1.34 to 1.35 Å, 1 Al at 1.75 to 1.78 Å (B–O–Al 128 to 139°) and 1 Ba at 2.85 to 2.95 Å. O4, O5, O7 and O8 have 1 B at 1.34 to 1.35 Å and 3 Ba at 2.66 to 3.02 Å. O6 has 1 B at 1.51 Å, 2 Al at 1.76 and 1.97 Å and 1 Ba at 3.25 Å. O9 has 1 B at 1.49 Å and 2 Al at 1.87 Å. O14, O15, O22, O23, O26 and O27 have 2 B at 1.37 to 1.51 Å (120 to 130° apart) and 2 Ba at 2.66 to 3.06 Å. O18, O19, O24, O25, O28, O29, O30 and O31 have 2 B at 1.37 to 1.49 Å (118 to 125° apart) and 1 Ba at 2.72 to 2.93 Å. O32 and O33 have 1 B at 1.44 Å, 1 Al at 1.74 Å (B–O–Al 137°) and 2 Ba at 2.72 to 2.81 Å. The shortest Al–Al distance is 2.87 Å, Ba–B 3.18 Å and Ba–Al 3.56 Å.", "Formation energy: −2.945 eV per atom, from bcc Ba (space group Im-3m), fcc Al (space group Fm-3m), α-rhombohedral B (space group R-3m) and O₂ molecules.", "Magnetism: no moments survive from a start with parallel spins.", "Band gap (LAK): 4.87 eV, direct, at Γ."]}, "run_times": {"this_calculation": ["The learned potential PET-MAD, first guess at the structure, which DFT may not use (114 atoms): 1.8 min on 4 vCPUs (AMD EPYC).", "VASP, LAK single point (114 atoms, 4 k-points, spin-polarised, light settings): 43 min on 16 vCPUs (AMD EPYC).", "VASP, LAK single point (114 atoms, 16 k-points): 53 min on 32 vCPUs (AMD EPYC).", "The learned potential PET-OMat, finite-difference Hessian to precondition DFT's relaxation (114 atoms): 84 s on 4 vCPUs (AMD EPYC).", "VASP, LAK relaxation (114 atoms, 4 k-points, 6 steps): 73 min on 32 vCPUs (AMD EPYC).", "VASP, LAK single point with band energies (114 atoms, 8 k-points, bands at 49 k-points): 2.3 h on 32 vCPUs (AMD EPYC).", "Together these used 153 vCPU-hours."]}}